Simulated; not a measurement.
{"formula": "LaYInGa", "space_group": "F-43m", "property": "relaxed structure and formation energy", "method": {"name": "r²SCAN", "program": "dft", "known_error": "On alloys and other crystals with few anions or none in our tests, it missed measured formation enthalpies by 0.05 eV per atom and volumes by 1.5% on average. Its competing phases and elements may have used any of our builds. Put on one zero, their energies agreed within 0.13 meV per atom in nine of ten, but about one magnetic run in fifty ended in another state."}, "notes": ["A learned potential took the relaxation's first steps, and DFT finished it. No distortion of lower symmetry was looked for, except any that an order of spins or orbitals brings, so the crystal may be unstable against one.", "The hull is built from a list of measured and predicted phases of these elements, in the same method. Most of those were relaxed by a learned potential and then loosely by DFT, which in a few left the potential's cell as it was.", "In our tests the cohesive energies of 22 transition metals missed by 0.4 eV per atom on average, and a compound carries its elements' errors in proportion.", "The states at the Fermi level are averaged over about 0.1 eV.", "Our list of phases has no other structure of this formula, so none was compared."], "values": {"formation_energy_eV_per_atom": -0.599, "energy_above_hull_meV_per_atom": 113, "cohesive_energy_eV_per_atom": 3.92, "band_gap_eV": 0.0, "states_at_fermi_level_per_eV_per_atom": 0.45, "unenhanced_sommerfeld_coefficient_mJ_per_K2_per_mol_of_atoms": 1.07, "density_g_per_cm3": 6.37, "volume_Å3_per_atom": 26.88, "magnetic_order": "none", "dimensions_of_bonding": 3, "is_polar": false, "nearest_neighbours_Å": {"La–In": 3.27, "Y–Ga": 3.27, "Y–In": 3.27}, "neighbours": {"La": "4 In at 3.27 Å, 4 Ga at 3.27 Å and 6 Y at 3.77 Å", "Y": "4 In at 3.27 Å, 4 Ga at 3.27 Å and 6 La at 3.77 Å", "In": "4 La at 3.27 Å and 4 Y at 3.27 Å", "Ga": "4 Y at 3.27 Å and 4 La at 3.27 Å"}, "shortest_distances_of_other_pairs_Å": {"In–Ga": 3.77}, "lowest_mixture_of_other_formulas": [{"formula": "YGa", "space_group": "Cmcm", "share_of_atoms": 0.5, "formation_energy_eV_per_atom": -0.764, "structure_is_from": "the Materials Project"}, {"formula": "LaIn", "space_group": "I4/mmm", "share_of_atoms": 0.5, "formation_energy_eV_per_atom": -0.66, "structure_is_from": "our own calculations"}], "energy_above_that_mixture_meV_per_atom": 113}, "structure": {"cell": {"a": 7.548}, "sites": [["La", "4a", 0, 0, 0], ["Y", "4b", 0.5, 0.5, 0.5], ["In", "4c", 0.25, 0.25, 0.25], ["Ga", "4d", 0.75, 0.75, 0.75]], "relaxed_in": "r²SCAN", "before_relaxation": {"source": "a calculated one from the Alexandria database", "space_group": "F-43m", "cell": {"a": 7.561}, "sites": [["La", "4a", 0, 0, 0], ["Y", "4b", 0.5, 0.5, 0.5], ["In", "4c", 0.25, 0.25, 0.25], ["Ga", "4d", 0.75, 0.75, 0.75]]}}, "notes_on_the_results": {"notes": ["The formation energy is relative to double hcp La, hcp Y (ferromagnetic in r²SCAN, unlike the real metal; the moments lower that metal by about 40 meV per Y atom), tetragonal In and α-Ga.", "No lower state came from starting with parallel or opposed spins."]}, "run_times": {"relaxation_and_ground_state": ["The learned potential PET-MAD, first guess at the structure, which DFT may not use (4 atoms): 10 s on 4 vCPUs (AMD EPYC).", "r²SCAN single point, 9 runs: from 3 s (4 atoms, 7×7×7 k-mesh, light settings) to 12 s (4 atoms, 7×7×7 k-mesh, spin-polarised, light settings) on 4 vCPUs, summing to 64 s.", "r²SCAN relaxation, 2 runs (4 atoms, 4 steps): 4 s (7×7×7 k-mesh) and 9 s (2,000 k-points) on 4 vCPUs (AMD EPYC).", "r²SCAN single point with band energies (4 atoms, 432 k-points, bands at 72 k-points): 5 s on 4 vCPUs (AMD EPYC).", "Together these used 6.1 vCPU-minutes."]}}